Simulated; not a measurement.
{"molecule": "IrBr3", "what": "How iridium tribromide ionises, takes up an electron and breaks into ions, in the gas", "formula": "Br3Ir", "about": "Each species is calculated as one molecule in vacuum, in its lowest form found. Molecules are chosen to fill series, and some have never been made.", "series": ["The ions of MBr3, in the gas", "The ions of IrX3, in the gas", "The ions of IrCl₃₋ₙBrₙ, in the gas", "The ions of IrBrₙ, in the gas", "Ions by the loss of Br from MBr3, in the gas", "Ions by the loss of X from IrX3, in the gas", "Ions by the loss of Br from IrCl₃₋ₙBrₙ, in the gas", "Ions by the loss of Br from IrBrₙ, in the gas"], "method": {"program": "PySCF 2.15.1, with density fitting. Our own code converges most of its orbitals, by direct minimisation, moves the atoms, and does some of its sums in a faster order.", "structures": "Relaxed in ωB97X-D3(BJ) and def2-TZVP (def2-SVP on C and H past 12 atoms), with core potentials beyond Kr, and with diffuse s and p functions for an anion. Differences of its forces gave the harmonic vibrations. Hirshfeld's charges and spins rest on spherical, spin-restricted Hartree–Fock atoms in their ground configurations, with fractional fillings.", "search": "A neutral's shapes, conformers and spins were searched with the learned potential OrbMol-v2, and then with DFT. Each ion was relaxed in its likely spins, first in def2-SVP, from the neutral's structure, from forms that the potential proposed and, with up to 8 atoms, from stretched and bent ones. It's the lowest form that any start reached, even if its bonds changed. Other isomers weren't searched for, and may lie lower.", "energies": "Differences of single points on those structures, with all electrons and scalar relativity (X2C), in x2c-TZVPPall with diffuse s, p and d functions (on H, x2c-TZVPall with a diffuse s). Each electronic state is the lowest found in ωB97X-D3(BJ), and the other methods start from it. Open shells are unrestricted, and so is a singlet where that was found to lower it. The main method is ωB97M-V, whose VV10 term is added after convergence, and B2GP-PLYP is a double hybrid. Each species has the spin that is lowest in ωB97M-V, unless all three other functionals put another lower. PBE0, and r²SCAN more so, tend to spread a hole or an extra electron too widely, which makes such ions too stable. An anion counts only if it holds its electron, in ωB97M-V and at its own structure, since the energy of one that doesn't depends on the basis.", "CCSD(T)": "On BHandHLYP's determinant of the same state, in x2c-QZVPPall with diffuse s to f functions (on H, x2c-TZVPPall with diffuse s and p). The empty orbitals are cut to the natural ones with fillings over about 10⁻⁴, and MP2 adds the rest. The valence is correlated, with the outer core of groups 1 to 12 and the filled d shell of groups 13 and 14. It isn't extrapolated to a complete basis.", "shared_terms": "Every method's value includes the same spin–orbit shift, from two-component X2C with Boettger's screening, in a split-valence basis, with 30% exact and 70% non-collinear Slater exchange, whose spin part is scaled where a transition metal's spin would otherwise change. In tests that scaling itself lowered a state by up to 0.14 eV (2% of an ionisation energy), and which states had it isn't recorded. The shift can also miss much of a degenerate level's lowering, which matters most in small radicals of heavy metals. Adiabatic values and thresholds are for 0 K, with the same unscaled zero-point energies. Vertical ones have none. An affinity is positive where the anion lies below the neutral.", "neutrals_whose_search_was_refined_in_PBE0-D3(BJ)_in_dft": ["IrBr3", "IrBr2"]}, "checks_against_measurements": ["On 24 measured vertical ionisation energies of transition metals' compounds (d⁰ and d¹⁰ halides and oxides, metallocenes and two carbonyls), ωB97M-V is off by a mean of 0.22 eV (2.3%), which passes the limit of 5% that was set beforehand, as do its trends. It had no case like this one, so this counts as unchecked.", "On 23 measured adiabatic ionisation energies of transition metals' compounds (small oxides, carbonyls, Cp compounds and three monofluorides), ωB97M-V is off by a mean of 0.22 eV (2.9%), which passes the limit of 5% that was set beforehand, as do its trends. It had no case like this one, so this counts as unchecked.", "On 36 measured adiabatic electron affinities of transition metals' compounds (mostly oxides and carbonyls, with only two halides), ωB97M-V is off by a mean of 0.20 eV (9.8%), which passes the limit of 12% that was set beforehand, as do its trends. It had no case like this one, so this counts as unchecked.", "On 14 measured vertical detachment energies (two thirds of them of metal halides' closed-shell anions), ωB97M-V is off by a mean of 0.13 eV (2.7%), but that is too few to judge. It gave no value for 1 more. Its mean signed error is -2.0%, and its largest is 0.22 eV. Its differences between related molecules are 17% off, and 5 of the 5 that are clearly not zero have the right sign. The other methods' mean errors are PBE0-D3(BJ) 11.1% on 14, r²SCAN-D4 15.0% on 14, B2GP-PLYP-D3(BJ) 5.4% on 14, CCSD(T) 1.2% on 14.", "On 16 measured thresholds of dissociative ionisation (of halomethanes, three hydrides and three carbonyls), ωB97M-V is off by a mean of 0.25 eV (2.1%), which passes the limit of 3% that was set beforehand, as do its trends. It had no case like this one, so this counts as unchecked.", "Vertical affinities and the other thresholds have no check of their own."], "check_of_the_search": "120 of these molecules, of up to 25 atoms, were drawn at random and calculated again from other starts, with twice the search. Of 63 main-group ones, 59 kept their ionisation energies and adiabatic affinity within 0.05 eV (about 0.5% of an ionisation energy), and in 1 a value changed by over 0.2 eV or only one search found the ion. Of 57 with a transition metal, 54 kept their ionisation energies and adiabatic affinity within 0.05 eV (about 0.5% of an ionisation energy), and in none a value changed by over 0.2 eV or only one search found the ion.", "check_in_a_second_code": "Psi4 1.11 repeated ωB97M-V's single points for 56 small molecules drawn at random, from its own first guess and with no search for the electronic state. Of 99 adiabatic ionisation energies and affinities, 88 agree within 0.02 eV (about 0.2% of an ionisation energy, or 1% of an affinity), and 9 differ by over 0.1 eV. In 8 of those Psi4's total energies are the higher, as they would be if it stopped in a higher state. The median difference is 0.3 meV. ", "doubts": ["Some of these results are doubtful; see the notes after them."], "ionisation": {"vertical_ionisation_energy": {"eV": {"ωB97M-V": 9.36, "PBE0-D3(BJ)": 9.08, "r²SCAN-D4": 8.86, "B2GP-PLYP-D3(BJ)": 8.98, "CCSD(T)": 9.18}, "agreement": "They agree on its sign, and span 0.50 eV (5% of ωB97M-V's).", "of_which_eV": {"spin–orbit": 0.11}}, "adiabatic_ionisation_energy": {"eV": {"ωB97M-V": 9.28, "PBE0-D3(BJ)": 9.0, "r²SCAN-D4": 8.81, "B2GP-PLYP-D3(BJ)": 8.9, "CCSD(T)": 9.14}, "agreement": "They agree on its sign, and span 0.47 eV (5% of ωB97M-V's).", "of_which_eV": {"zero-point": 0.01, "spin–orbit": 0.12}}, "the_ion's_relaxation_from_the_neutral's_structure_in_ωB97M-V_eV": -0.1, "the_orbital_that_is_emptied_in_ωB97M-V": {"percent_on": {"Ir 5d": 64, "Br 4p": 36}, "rms_radius_Å": 1.7, "without_that_electron_it_is_a": "quartet"}}, "attachment": {"vertical_electron_affinity": {"eV": {"ωB97M-V": 3.35, "PBE0-D3(BJ)": 3.1, "r²SCAN-D4": 2.91, "B2GP-PLYP-D3(BJ)": 3.13, "CCSD(T)": 3.23}, "agreement": "They agree on its sign, and span 0.44 eV (13% of ωB97M-V's).", "of_which_eV": {"spin–orbit": 0.06}}, "adiabatic_electron_affinity": {"eV": {"ωB97M-V": 3.56, "PBE0-D3(BJ)": 3.26, "r²SCAN-D4": 3.08, "B2GP-PLYP-D3(BJ)": 3.3, "CCSD(T)": 3.44}, "agreement": "They agree on its sign, and span 0.48 eV (13% of ωB97M-V's).", "of_which_eV": {"zero-point": 0.01, "spin–orbit": -0.02}}, "anion's_vertical_detachment_energy": {"eV": {"ωB97M-V": 3.69, "PBE0-D3(BJ)": 3.41, "r²SCAN-D4": 3.21, "B2GP-PLYP-D3(BJ)": 3.52, "CCSD(T)": 3.56}, "agreement": "They agree on its sign, and span 0.48 eV (13% of ωB97M-V's).", "of_which_eV": {"spin–orbit": -0.13}}, "the_ion's_relaxation_from_the_neutral's_structure_in_ωB97M-V_eV": -0.29, "the_extra_electron's_orbital_in_the_relaxed_anion_in_ωB97M-V": {"percent_on": {"Ir 5d": 68, "Br 4p": 31}, "rms_radius_Å": 1.8, "without_that_electron_it_is_a": "triplet"}}, "breaking": {"a_threshold_is": "The least energy that an electron has to bring, for two parts at rest in their lowest forms. An ion can appear later than that, since no barrier or rate of breaking is calculated, and attachment happens only at the molecule's resonances, which aren't calculated either. A negative threshold means that the step gives out energy. To break a bond into neutrals or an ion pair, an electron usually has to excite the molecule first, which can take several eV more than the energy given. Only the breaks that are listed were calculated, and another, such as one within a ligand or the loss of H2 or HX, may need less.", "breaks": [{"parts": [{"species": "IrBr2", "name": "iridium dibromide", "spins": {"IrBr2": "quartet", "IrBr2⁺": "quintet", "IrBr2⁻": "triplet"}, "in_ωB97M-V_eV": {"adiabatic ionisation energy": 9.76, "adiabatic electron affinity": 3.18}}, {"species": "Br", "name": "bromine atom", "spins": {"Br": "doublet", "Br⁺": "triplet", "Br⁻": "singlet"}, "in_ωB97M-V_eV": {"adiabatic ionisation energy": 11.71, "adiabatic electron affinity": 3.23}}], "thresholds": [{"bond dissociation energy at 0 K": "IrBr3 → IrBr2 + Br", "eV": {"ωB97M-V": 1.82, "PBE0-D3(BJ)": 2.16, "r²SCAN-D4": 2.33, "B2GP-PLYP-D3(BJ)": 2.18, "CCSD(T)": 2.01}, "agreement": "They agree on its sign, and span 0.51 eV (28% of ωB97M-V's).", "of_which_eV": {"zero-point": -0.02, "spin–orbit": -0.18}}, {"dissociative ionisation": "e⁻ + IrBr3 → IrBr2⁺ + Br + 2 e⁻", "eV": {"ωB97M-V": 11.58, "PBE0-D3(BJ)": 11.6, "r²SCAN-D4": 11.7, "B2GP-PLYP-D3(BJ)": 11.68, "CCSD(T)": 11.67}, "agreement": "They agree on its sign, and span 0.12 eV (1% of ωB97M-V's).", "of_which_eV": {"zero-point": -0.02, "spin–orbit": -0.19}, "dissociation_energy_of_IrBr3⁺_into_these_in_ωB97M-V_eV": 2.3}, {"dissociative ionisation": "e⁻ + IrBr3 → IrBr2 + Br⁺ + 2 e⁻", "eV": {"ωB97M-V": 13.53, "PBE0-D3(BJ)": 13.91, "r²SCAN-D4": 14.14, "B2GP-PLYP-D3(BJ)": 13.85, "CCSD(T)": 13.68}, "agreement": "They agree on its sign, and span 0.61 eV (5% of ωB97M-V's).", "of_which_eV": {"zero-point": -0.02, "spin–orbit": -0.23}, "dissociation_energy_of_IrBr3⁺_into_these_in_ωB97M-V_eV": 4.25}, {"dissociative attachment": "e⁻ + IrBr3 → IrBr2⁻ + Br", "eV": {"ωB97M-V": -1.35, "PBE0-D3(BJ)": -0.87, "r²SCAN-D4": -0.63, "B2GP-PLYP-D3(BJ)": -0.98, "CCSD(T)": -1.16}, "agreement": "They agree on its sign, and span 0.72 eV (53% of ωB97M-V's).", "of_which_eV": {"zero-point": -0.03, "spin–orbit": -0.26}, "dissociation_energy_of_IrBr3⁻_into_these_in_ωB97M-V_eV": 2.21}, {"dissociative attachment": "e⁻ + IrBr3 → IrBr2 + Br⁻", "eV": {"ωB97M-V": -1.41, "PBE0-D3(BJ)": -1.1, "r²SCAN-D4": -1.0, "B2GP-PLYP-D3(BJ)": -1.06, "CCSD(T)": -1.25}, "agreement": "They agree on its sign, and span 0.41 eV (29% of ωB97M-V's).", "of_which_eV": {"zero-point": -0.02, "spin–orbit": -0.03}, "dissociation_energy_of_IrBr3⁻_into_these_in_ωB97M-V_eV": 2.16}, {"ion pair": "e⁻ + IrBr3 → IrBr2⁺ + Br⁻ + e⁻", "eV": {"ωB97M-V": 8.35, "PBE0-D3(BJ)": 8.34, "r²SCAN-D4": 8.38, "B2GP-PLYP-D3(BJ)": 8.45, "CCSD(T)": 8.41}, "agreement": "They agree on its sign, and span 0.11 eV (1% of ωB97M-V's).", "of_which_eV": {"zero-point": -0.02, "spin–orbit": -0.03}}]}], "notes": ["In ωB97M-V the lowest dissociative ionisation here is e⁻ + IrBr3 → IrBr2⁺ + Br + 2 e⁻, at 11.58 eV. It's the lowest in the other methods too.", "In ωB97M-V the lowest dissociative attachment here is e⁻ + IrBr3 → IrBr2 + Br⁻, at -1.41 eV. It's the lowest in the other methods too."]}, "structures": [{"species": "IrBr3", "spin": "triplet", "⟨S²⟩_in_ωB97M-V": 2.02, "spins_relaxed": ["singlet", "triplet", "quintet"], "electronic_energies_of_other_low_spins_over_this_one_eV": {"singlet": {"ωB97M-V": 0.17, "PBE0-D3(BJ)": 0.25, "r²SCAN-D4": 0.31, "B2GP-PLYP-D3(BJ)": 0.13}, "quintet": {"ωB97M-V": 0.27, "PBE0-D3(BJ)": 0.26, "r²SCAN-D4": 0.23, "B2GP-PLYP-D3(BJ)": 0.36}}, "in_ωB97X-D3(BJ)": {"parts": [{"part": "Ir", "count": 1, "Hirshfeld_charge_e": 0.18, "Hirshfeld_spin": 1.33}, {"part": "Br", "count": 1, "distances_Å": {"Ir–Br": 2.309}, "Hirshfeld_charge_e": -0.05, "Hirshfeld_spin": 0.13}, {"part": "Br", "count": 2, "distances_Å": {"Ir–Br": 2.313}, "Hirshfeld_charge_e": -0.06, "Hirshfeld_spin": 0.27}], "angles_degrees": {"Br–Ir–Br": [104, 153]}, "zero_point_energy_eV": 0.066, "harmonic_wavenumbers_cm⁻¹": "62 69 76 260 295 306", "atoms_Å": "Ir 0.000 0.000 0.000; Br -2.225 -0.618 -0.037; Br 0.629 -0.359 2.196; Br 0.423 0.650 -2.179"}}, {"species": "IrBr3⁺", "spin": "quartet", "⟨S²⟩_in_ωB97M-V": 3.77, "spins_relaxed": ["doublet", "quartet", "sextet"], "electronic_energies_of_other_low_spins_over_this_one_eV": {"doublet": {"ωB97M-V": 0.03, "PBE0-D3(BJ)": 0.05, "r²SCAN-D4": 0.06, "B2GP-PLYP-D3(BJ)": -0.03}}, "starts_relaxed": {"by the learned potential": 40, "by DFT": 15}, "in_ωB97X-D3(BJ)": {"parts": [{"part": "Ir", "count": 1, "Hirshfeld_charge_e": 0.37, "Hirshfeld_spin": 1.67}, {"part": "Br", "count": 1, "distances_Å": {"Ir–Br": 2.24}, "Hirshfeld_charge_e": 0.26, "Hirshfeld_spin": 0.45}, {"part": "Br", "count": 2, "distances_Å": {"Ir–Br": 2.275}, "Hirshfeld_charge_e": 0.18, "Hirshfeld_spin": 0.44}], "angles_degrees": {"Br–Ir–Br": [107, 146]}, "zero_point_energy_eV": 0.072, "harmonic_wavenumbers_cm⁻¹": "50 71 75 287 337 344", "atoms_Å": "Ir 0.000 0.000 0.000; Br -2.122 -0.715 -0.061; Br 0.663 -0.061 2.176; Br 0.608 0.489 -2.137"}}, {"species": "IrBr3⁻", "spin": "doublet", "⟨S²⟩_in_ωB97M-V": 0.76, "spins_relaxed": ["doublet", "quartet"], "electronic_energies_of_other_low_spins_over_this_one_eV": {"quartet": {"ωB97M-V": 0.06, "PBE0-D3(BJ)": 0.03, "r²SCAN-D4": 0.02, "B2GP-PLYP-D3(BJ)": 0.14}}, "starts_relaxed": {"by the learned potential": 36, "by DFT": 14}, "in_ωB97X-D3(BJ)": {"parts": [{"part": "Ir", "count": 1, "Hirshfeld_charge_e": -0.03, "Hirshfeld_spin": 0.85}, {"part": "Br", "count": 2, "distances_Å": {"Ir–Br": 2.4}, "Hirshfeld_charge_e": -0.34, "Hirshfeld_spin": 0.08}, {"part": "Br", "count": 1, "distances_Å": {"Ir–Br": 2.372}, "Hirshfeld_charge_e": -0.29, "Hirshfeld_spin": -0.02}], "angles_degrees": {"Br–Ir–Br": [96, 168]}, "zero_point_energy_eV": 0.059, "harmonic_wavenumbers_cm⁻¹": "44 68 86 219 255 276", "atoms_Å": "Ir 0.000 0.000 0.000; Br -2.228 -0.525 0.720; Br 0.762 0.773 2.110; Br 2.074 0.367 -1.150"}}], "notes_on_the_results": {"doubts": ["The methods disagree on the spin of IrBr3⁺: the doublet is lower in B2GP-PLYP-D3(BJ), by up to 0.03 eV. The relaxed IrBr3⁺ is taken as the quartet in every method.", "The quartet of IrBr3⁻ lies too close to its doublet to be sure of its spin.", "The triplet of IrBr2⁺ lies too close to its quintet to be sure of its spin."]}, "run_times": ["ωB97X-D3(BJ) relaxations of a neutral species, with its vibrations, and its single points in four functionals and with spin–orbit coupling, and its ions at that structure, its Hartree–Fock orbitals and its dipole in small fields, in PySCF (4 atoms): 1,921 s on 8 vCPUs (AMD EPYC).", "CCSD(T) in a quadruple-zeta basis, in PySCF, 6 runs (4 atoms): 707 to 1,683 s each on 16 vCPUs (AMD EPYC).", "search over the ions' shapes, conformers and spins, with the learned potential OrbMol-v2, 2 runs (3 to 4 atoms): 24 to 39 s each on 4 vCPUs (AMD EPYC).", "ωB97X-D3(BJ) relaxations of a cation, with its vibrations, and its single points in four functionals and with spin–orbit coupling, in PySCF (4 atoms): 1,997 s on 8 vCPUs (AMD EPYC).", "ωB97X-D3(BJ) relaxations of an anion, with its vibrations, and its single points in four functionals and with spin–orbit coupling, in PySCF (4 atoms): 2,107 s on 8 vCPUs (AMD EPYC).", "ωB97X-D3(BJ) relaxations of a neutral species, with its vibrations, and its single points in four functionals and with spin–orbit coupling, and its ions at that structure, its Hartree–Fock orbitals and its dipole in small fields, in PySCF, 2 runs (1 to 3 atoms): 18 to 1,055 s each on 4 vCPUs (AMD EPYC).", "CCSD(T) in a quadruple-zeta basis, in PySCF, 6 runs (3 atoms): 309 to 703 s each on 8 vCPUs (AMD EPYC, Intel Xeon).", "ωB97X-D3(BJ) relaxations of a cation, with its vibrations, and its single points in four functionals and with spin–orbit coupling, in PySCF, 2 runs (1 to 3 atoms): 17 to 1,847 s each on 4 vCPUs (AMD EPYC).", "ωB97X-D3(BJ) relaxations of an anion, with its vibrations, and its single points in four functionals and with spin–orbit coupling, in PySCF, 2 runs (1 to 3 atoms): 22 to 1,379 s each on 4 vCPUs (AMD EPYC).", "CCSD(T) in a quadruple-zeta basis, in PySCF, 3 runs (1 atoms): 13 to 16 s each on 4 vCPUs (AMD EPYC)."]}